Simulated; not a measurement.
{"formula": "Ba3Ta2Se9", "space_group": "P2_1/c", "property": "relaxed structure and ground state", "method": {"name": "r²SCAN-L", "program": "VASP 6.6.1", "in_general": "The crystal is relaxed with density functional theory in VASP, a plane-wave PAW code, using r²SCAN-L, a meta-GGA functional that takes the density's Laplacian in place of the orbitals' kinetic energy, with spin. DFT starts from a learned potential's guess (PET-MAD or PET-OMat) where that lies near the starting structure, and from the starting structure too where the guess goes far. A few collinear magnetic orders are tried wherever a moment survives, and the relaxation keeps the starting symmetry unless such an order lowers it. All this is at 0 K, for perfectly ordered crystals, without zero-point energy, spin–orbit coupling, a Hubbard U or long-range dispersion forces. VASP gives the energies, forces and stresses, and our own optimiser moves the atoms and the cell, with the stress corrected for the finite cutoff. With moments it converges badly in VASP at these settings. In our tests on 16 small magnets a tenth of its runs failed, and only four crystals had a result after four or more hours on 16 CPUs. Four elements that it doesn't take here converged in it to energies that seem too low by over 0.1 eV per atom, and a compound could do the same.", "caveats": ["In our tests this functional took one or more elements, which it isn't run on, to energies that seem too low by over 0.1 eV per atom. A compound could do the same."]}, "values": {"volume_Å3_per_atom": 29.2, "density_g_per_cm3": 6.03, "formation_energy_eV_per_atom": -1.452, "band_gap_eV": 1.49, "least_direct_gap_eV": 1.49, "magnetic_order": "none"}, "structure": {"cell": {"a": 7.416, "b": 12.541, "c": 17.717, "beta": 97.06}, "sites": [["Ba", "4e", 0.2351, 0.0905, 0.0848], ["Ba", "4e", 0.248, 0.0552, 0.4163], ["Ba", "4e", 0.2564, 0.751, 0.7463], ["Ta", "4e", 0.2147, 0.0644, 0.8509], ["Ta", "4e", 0.2728, 0.0684, 0.6528], ["Se", "4e", -0.0067, 0.0249, 0.2499], ["Se", "4e", 0.015, 0.6463, 0.5812], ["Se", "4e", 0.0025, 0.1913, 0.6179], ["Se", "4e", 0.1922, 0.5838, 0.0716], ["Se", "4e", 0.2366, 0.2304, 0.7538], ["Se", "4e", 0.3242, 0.5745, 0.4375], ["Se", "4e", 0.4517, 0.2152, 0.8786], ["Se", "4e", 0.4986, 0.5089, 0.2553], ["Se", "4e", 0.4811, 0.1621, 0.5798]], "relaxed_in": "r²SCAN-L", "starting_structure": "a measured one from the Crystallography Open Database", "before_relaxation": {"space_group": "P2_1/c", "cell": {"a": 7.358, "b": 12.374, "c": 17.593, "beta": 97.36}, "sites": [["Ba", "4e", 0.2377, 0.0887, 0.084], ["Ba", "4e", 0.2449, 0.0703, 0.4203], ["Ba", "4e", 0.246, 0.7416, 0.7472], ["Ta", "4e", 0.2196, 0.0565, 0.8505], ["Ta", "4e", 0.2747, 0.0656, 0.6539], ["Se", "4e", 0.0017, 0.025, 0.2511], ["Se", "4e", 0.0022, 0.6521, 0.582], ["Se", "4e", 0.0106, 0.1902, 0.6153], ["Se", "4e", 0.2022, 0.5868, 0.0711], ["Se", "4e", 0.256, 0.2295, 0.7588], ["Se", "4e", 0.3127, 0.5838, 0.4398], ["Se", "4e", 0.4675, 0.2045, 0.8821], ["Se", "4e", 0.4916, 0.5177, 0.2596], ["Se", "4e", 0.4952, 0.1578, 0.585]]}}, "measured": ["Measured at an unlisted temperature: a = 7.358 Å, b = 12.374 Å, c = 17.593 Å and β = 97.36° (Chung and Lee, Inorganic Chemistry, 2013; COD 4337480). The relaxed volume is 2.9% larger. In the measured cell, the relaxed fractional coordinates put every atom within 0.21 Å of its measured place. One Se atom's nearest Se in the measured crystal lies at 2.95 Å, and in the relaxed one those two lie 2.83 Å apart. Either the calculation or the measurement may be at fault, since published coordinates are often much less sure than the cell."], "notes_on_the_results": {"notes": ["Relaxed Ba₃Ta₂Se₉: space group P2_1/c, 56 atoms in the primitive cell, 29.20 Å³ per atom, 6.03 g/cm³", "Neighbours: Ba1 has 9 Se at 3.33 to 3.74 Å [1 more Se at 4.12 Å]. Ba2 has 11 Se at 3.32 to 4.22 Å and 3 Ta (1 at 4.18 and 2 at 4.20 Å) [1 more Se at 4.54 Å]. Ba3 has 12 Se at 3.31 to 4.01 Å [distorted BaSe₁₂ anticuboctahedron]. Ta1 and Ta2 have 6 Se at 2.40 to 3.01 Å [TaSe₆ octahedron, uneven bonds, angles 58 to 105°]. Se1 and Se8 have 2 Ta (1 at 2.48 to 2.51 and 1 at 3.00 to 3.01 Å) (81° apart) and 4 Ba at 3.32 to 3.98 Å. Se2 has 1 Ta at 2.43 Å and 4 Ba (3 at 3.35 to 3.49 and 1 at 4.22 Å). Se3 has 1 Ta at 2.54 Å, 1 Se at 2.83 Å (Ta–Se–Se 61°) and 3 Ba (1 at 3.33, 1 at 3.34 and 1 at 3.62 Å). Se4 has 1 Ta at 2.42 Å and 4 Ba at 3.32 to 4.15 Å. Se5 has 2 Se at 2.57 and 2.83 Å, 2 Ta at 2.72 and 2.74 Å and 4 Ba at 3.66 to 3.93 Å. Se6 has 1 Ta at 2.40 Å and 4 Ba (2 at 3.35 to 3.46 and 2 at 4.01 to 4.12 Å). Se7 has 1 Se at 2.57 Å, 1 Ta at 2.59 Å (Se–Se–Ta 64°) and 2 Ba at 3.31 and 3.36 Å. Se9 has 1 Ta at 2.44 Å and 4 Ba (1 at 3.38, 1 at 3.46 and 2 at 3.61 Å). The shortest Ta–Ta distance is 3.59 Å.", "DFT ends in this structure both from the starting structure and from a learned potential's guess.", "Formation energy: −1.452 eV per atom, from bcc Ba (space group Im-3m), bcc Ta (space group Im-3m) and trigonal Se (space group P3_121).", "Magnetism: no moments survive from a start with parallel spins.", "Band gap (r²SCAN-L): 1.49 eV, direct, at Γ."]}, "run_times": {"this_calculation": ["The learned potential PET-MAD, first guess at the structure, which DFT may not use (56 atoms): 14 s on 4 vCPUs (AMD EPYC).", "VASP, r²SCAN-L single point, with its SCF unconverged (56 atoms, 4 k-points, spin-polarised, light settings): 3.7 h on 16 vCPUs (Intel Xeon).", "VASP, check of an input that wasn't run, unfinished: 1 s on 16 vCPUs (Intel Xeon).", "VASP, r²SCAN-L single point, 3 runs (56 atoms): from 45 min to 5.0 h (both of those: 4 k-points, spin-polarised, light settings) on 16 vCPUs, summing to 6.7 h.", "The learned potential PET-OMat, finite-difference Hessian to precondition DFT's relaxation, 2 runs (56 atoms): 18 to 40 s each on 4 vCPUs (AMD EPYC).", "VASP, r²SCAN-L relaxation, 2 runs (56 atoms, 4 k-points): 76 min (5 steps) and 89 min (6 steps) on 32 vCPUs.", "VASP, r²SCAN-L single point with band energies (56 atoms, 6 k-points, bands at 71 k-points): 2.3 h on 16 vCPUs (AMD EPYC).", "Together these used 290 vCPU-hours."]}}